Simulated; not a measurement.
{"formula": "La5Ga2Ge5", "space_group": "C2/m", "property": "orbital make-up of the electronic states", "method": {"name": "r²SCAN, with Löwdin's projections of the states", "program": "our DFT code", "known_error": "In our tests on 61 crystals, our DFT code and VASP agreed within 0.05 eV on a centre and 1 point on a share nine times in ten, but another choice of orbitals often changes a share by 10 to 60% of itself, and typically moves a centre by 0.1 eV, or by 0.3 for an early metal's d and 0.7 for a metal's p."}, "notes": ["Our DFT code projects the states on free atoms' orbitals, made orthogonal by Löwdin's method, and our own script averages over energy, so counts and shares are approximate.", "A shell's centre is the mean energy of the middle 80% of its filled states, over all its element's atoms, and its marks are the means around their 10% and 90% points. Its count includes its share of the bonds, so a formally empty shell has one too.", "Energies are from the Fermi level, and states are counted down to −12 eV, or −17 for La 5d, Ga 4s, Ga 4p, Ge 4s and Ge 4p. A shell may have gaps between its marks, so its centre is a mean and needn't be a level. Weight in a distant band can pull a mark far out, and the centre too.", "Densities of states are of both spins, and are converged to about 5%, except beside narrow peaks and in dips. Those at the Fermi level are averaged over about 0.1 eV, so beside a steep edge they take in its tail.", "The rest of the states lies in shells that aren't named, such as most elements' outer s, or in no orbital, as between the atoms. Most metals' empty p shells aren't projected on, so their neighbours' counts and shares take in part of that weight.", "The d shell of La is wide enough to take in part of the neighbours' states, so its weight in the filled states and at the Fermi level can be too high.", "The f shell of La is empty in the free atom, so its count is mixed in from other states, and its weight in the filled states and at the Fermi level depends much on the projection."], "structure": {"cell": {"a": 15.437, "b": 4.252, "c": 11.761, "beta": 127.48}, "sites": [["La", "2a", 0, 0, 0], ["La", "4i", 0.3173, 0, 0.421], ["La", "4i", 0.3708, 0, 0.1779], ["Ga", "4i", 0.3791, 0, 0.7361], ["Ge", "2c", 0, 0, 0.5], ["Ge", "4i", 0.0635, 0, 0.3199], ["Ge", "4i", 0.301, 0, 0.8688]], "relaxed_in": "r²SCAN", "starting_structure": "a calculated one from the Alexandria database"}, "values": {"filled_shells": {"La 5d": {"electrons_per_atom": 2.1, "centre_eV": -2.02, "lower_mark_eV": -7.3, "upper_mark_eV": -0.4}, "La 4f": {"electrons_per_atom": 0.1, "centre_eV": -1.38, "lower_mark_eV": -4.9, "upper_mark_eV": -0.2}, "Ga 4s": {"electrons_per_atom": 1.0, "centre_eV": -6.88, "lower_mark_eV": -9.7, "upper_mark_eV": -3.7}, "Ga 4p": {"electrons_per_atom": 2.1, "centre_eV": -3.11, "lower_mark_eV": -8.7, "upper_mark_eV": -0.7}, "Ge 4s": {"electrons_per_atom": 1.3, "centre_eV": -8.13, "lower_mark_eV": -9.7, "upper_mark_eV": -4.2}, "Ge 4p": {"electrons_per_atom": 2.8, "centre_eV": -2.09, "lower_mark_eV": -5.2, "upper_mark_eV": -0.7}}, "states_at_the_fermi_level_per_eV_per_atom": 0.46, "mean_states_per_eV_per_atom_in_ranges_from_the_fermi_level": {"−1.5 to 0 eV": 0.68, "−0.3 to 0 eV": 0.47, "0 to 0.3 eV": 0.38, "0 to 1.5 eV": 0.59}, "shares_at_the_fermi_level_percent": {"La 5d": 55, "Ge 4p": 21, "Ga 4p": 8, "La 4f": 7, "Ge 4s": 3, "Ga 4s": 2, "the rest": 5}, "states_at_the_fermi_level_per_eV_per_atom_of_its_element": {"La 5d": 0.61, "La 4f": 0.075, "Ga 4s": 0.044, "Ga 4p": 0.23, "Ge 4s": 0.034, "Ge 4p": 0.23}}, "ground_state": {"method": "r²SCAN", "program": "our DFT code", "energy_above_hull_meV_per_atom": 50, "magnetic_order": "none"}, "notes_on_the_results": {"notes": ["Within 1.5 eV of the Fermi level the density of states, per eV and atom and averaged over about 0.1 eV, is highest (0.99) at +1.45 eV. Within 1.5 eV of the Fermi level it is lowest (0.37) at +0.20 eV."]}, "run_times": {"this_property": ["Our DFT code, r²SCAN single point with density of states (12 atoms, 9×9×9 k-mesh, 16×16×16 k-mesh for the density of states): 2.5 min on 16 vCPUs (AMD EPYC)."]}}